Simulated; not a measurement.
{"formula": "Bi2MnTiO6", "space_group": "R3", "property": "electric field gradients and quadrupole couplings", "method": {"name": "r²SCAN+U (U = 1.7 eV on Mn and 1.4 eV on Ti)", "program": "dft", "known_error": "In our tests on 74 crystals, none a known magnet or with a U, 83 quadrupole couplings lay typically 10% from the measured ones, but small ones can be far off, and in four salts with nearly degenerate d orbitals Fe's Mössbauer splittings were mostly 1.6 to 3 times too large."}, "notes": ["The gradients are for atoms at rest. Vzz is the tensor's principal value of largest size. A coupling is the size of eQVzz/h, for the isotope's tabulated quadrupole moment Q (Stone, IAEA, INDC(NDS)-0833, 2021, and for Bi arXiv:2503.19488). A site's number counts its element's sites in the structure's order. The gradients are calculated with harder PAW data than usual, which can change the gradients at elements other than Bi by about a tenth.", "Spin–orbit coupling is left out, which can move the gradients at and beside Bi. In our tests it moved some heavy elements' by next to nothing, and Bi's in Bi₂Se₃ by over half.", "The gradients are those of the magnetic state, whose order, uneven filling of the orbitals or slight distortion can give a site a gradient or an asymmetry that the structure's symmetry forbids. Where it makes a site's atoms differ, the largest is given. An NQR line leaves out the hyperfine field of that order, which would split it.", "The remaining notes are on the crystal's structure and ground state.", "In our tests on oxides, the gap in r²SCAN with a U missed measured ones by 0.5 eV on average, and was about as often too wide as too narrow.", "With spin–orbit coupling a gap in r²SCAN+U is usually too narrow, so it needn't be nearer the real one than the gap without.", "r²SCAN+U can choose the wrong magnetic order, or give one to a crystal that really has none."], "values": {"sites": {"Bi1": {"Vzz_1e21_V_per_m2": -48.9, "asymmetry": 0.0, "Vzz_axis": "along c", "isotope": "209Bi", "quadrupole_coupling_size_MHz": 499, "highest_NQR_line_MHz": 83.2}, "Bi2": {"Vzz_1e21_V_per_m2": -12.7, "asymmetry": 0.0, "Vzz_axis": "along c", "isotope": "209Bi", "quadrupole_coupling_size_MHz": 129, "highest_NQR_line_MHz": 21.5}, "Mn": {"Vzz_1e21_V_per_m2": 3.19, "asymmetry": 0.0, "isotope": "55Mn", "quadrupole_coupling_size_MHz": 25.4, "highest_NQR_line_MHz": 7.63}, "Ti": {"Vzz_1e21_V_per_m2": 2.86, "asymmetry": 0.0, "isotope": "49Ti", "quadrupole_coupling_size_MHz": 17.1, "highest_NQR_line_MHz": 3.66}, "O1": {"Vzz_1e21_V_per_m2": 2.64, "asymmetry": 0.47, "isotope": "17O", "quadrupole_coupling_size_MHz": 1.63, "highest_NQR_line_MHz": 0.47}, "O2": {"Vzz_1e21_V_per_m2": 3.5, "asymmetry": 0.63, "isotope": "17O", "quadrupole_coupling_size_MHz": 2.17, "highest_NQR_line_MHz": 0.609}}}, "structure": {"cell": {"a": 5.677, "c": 14.164}, "sites": [["Bi", "3a", 0, 0, 0], ["Bi", "3a", 0, 0, 0.496], ["Mn", "3a", 0, 0, 0.7207], ["Ti", "3a", 0, 0, 0.2161], ["O", "9b", -0.0018, 0.5672, 0.9429], ["O", "9b", 0.0985, 0.3733, 0.7811]], "relaxed_in": "r²SCAN+U (U = 1.7 eV on Mn and 1.4 eV on Ti)", "starting_structure": "a calculated one from the Alexandria database"}, "ground_state": {"method": "r²SCAN+U", "program": "dft", "energy_above_hull_meV_per_atom": 22, "magnetic_order": "antiferromagnetic"}, "notes_on_the_results": {"notes": ["By Löwdin's projections, Bi1's p orbital along the axis of Vzz holds 0.64 electrons, and the two across it 0.52 each on average; Bi2's p orbital along the axis of Vzz holds 0.57 electrons, and the two across it 0.53 each on average. These counts move charge from anions to cations, so they compare only between sites with like neighbours, and to about 0.03 electron. In our tests an imbalance of under 0.2 electron followed the gradient poorly."]}, "run_times": {"this_property": ["r²SCAN+U single point with electric field gradients (20 atoms, 200 k-points, spin-polarised, 800 eV cutoff): 99 s on 16 vCPUs (AMD EPYC).", "r²SCAN+U single point (20 atoms, 200 k-points, spin-polarised): 1.9 min on 16 vCPUs (AMD EPYC).", "Together these used 57 vCPU-minutes."]}}